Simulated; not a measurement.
{"formula": "Tl3PmDy2S6", "space_group": "C2/m", "property": "band gap", "method": {"name": "HSE06, without phonons or spin–orbit coupling, but for the values that name the coupling", "program": "our DFT code", "known_error": "In our tests on six semiconductors with 4f electrons in the core, HSE06's gap was narrower than the measured one, mostly an edge of absorption, by 0.35 eV on average and by up to 0.6."}, "notes": ["Real 4f levels can lie within the gap, and absorb light below it.", "Coordinates of k are in the reciprocal axes of the conventional cell.", "The remaining notes are on the crystal's structure and ground state.", "Pm and Dy are calculated as trivalent, with their 4f electrons held in the core, so those moments and levels are left out. Their PAW files are pslibrary's, regenerated with an added f projector that was set by agreement with VASP.", "The ground state's values with spin–orbit coupling are our DFT code's without it, plus the changes that VASP finds in r²SCAN, since our DFT code can't add it with our PAW files that hold 4f electrons in the core."], "structure": {"cell": {"a": 6.976, "b": 12.08, "c": 7.804, "beta": 107.33}, "sites": [["Tl", "2a", 0, 0, 0], ["Tl", "4g", 0, 0.3346, 0], ["Pm", "2d", 0, 0.5, 0.5], ["Dy", "4h", 0, 0.1667, 0.5], ["S", "4i", 0.226, 0, 0.7007], ["S", "8j", 0.238, 0.3295, 0.7024]], "relaxed_in": "r²SCAN+rVV10", "starting_structure": "a calculated one from the Alexandria database"}, "values": {"band_gap_eV": 2.17, "gap_type": "indirect", "valence_top_at": "zone-boundary point k = (0, 0, 0.5)", "conduction_bottom_at": "zone-boundary point k = (0, 1, 0)", "least_direct_gap_eV": 2.56, "least_direct_gap_at": "zone-boundary point k = (0, 0, 0.5)", "band_gap_with_spin_orbit_eV": 2.07, "least_direct_gap_with_spin_orbit_eV": 2.38}, "ground_state": {"method": "r²SCAN+rVV10", "program": "our DFT code", "energy_above_hull_meV_per_atom": 2, "band_gap_eV": 1.81, "band_gap_with_spin_orbit_eV": 1.71, "magnetic_order_without_4f_moments": "none"}, "notes_on_the_results": {"notes": ["The gap with spin–orbit coupling is HSE06's, less the 0.10 eV that the coupling takes from the gap in VASP's r²SCAN on this structure. That is only an estimate. The least direct gap with it is estimated in the same way. The coupling can't be added in our DFT code, since our PAW files with 4f electrons in the core are only scalar-relativistic."]}, "run_times": {"this_property": ["Our DFT code, HSE06 single point with band energies (12 atoms, 30 k-points, bands at 6 k-points): 3.5 min on 16 vCPUs (Intel Xeon)."]}}